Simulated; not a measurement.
{"formula": "LaOF", "space_group": "R-3m", "property": "point defect", "of": {"defect": "N on O's site"}, "method": {"name": "DD-RSH-CAM supercell at one k-point, with the atoms held where r²SCAN left them after a search in PBEsol, and corrected for its size", "program": "VASP 6.6.1, with our DFT code for the band gap and the permittivities, and pydefect 0.10.1 for the correction", "known_error": "Four deep acceptors' levels were 0.4 to 1.2 eV deeper than measured."}, "notes": ["Charges from +3 to −1 were calculated, in a supercell of 66 atoms whose images lie 10.7 Å apart. There, at one mean-value k-point, away from Γ, VASP relaxed 21 defect structures with PBEsol, and then, with r²SCAN, the best at each charge that the defect held. A relaxation stops, often at its first step in the second functional, once it is predicted to gain under 4 meV more in the first or 8 meV in the second, and that gain is counted. One that runs out of steps may have up to 50 meV left. The size correction (after Kumagai and Oba) uses a static permittivity of 12.7 to 14.7 by axis.", "In our tests on nine oxides of Zn, Cd or main-group metals, DD-RSH-CAM's gap was always wider than the measured one, by 0.7 eV on average. So this gap may be too wide, and levels may lie nearer one edge or both than is given.", "The remaining notes are on the crystal's structure and ground state.", "The gap in r²SCAN is typically 20 to 30% too narrow, by our tests."], "caution": "Some of these results are doubtful; see the notes after them.", "structure": {"cell": {"a": 4.049, "c": 20.224}, "sites": [["La", "6c", 0, 0, 0.2419], ["O", "6c", 0, 0, 0.1228], ["F", "6c", 0, 0, 0.3706]], "relaxed_in": "r²SCAN", "starting_structure": "a calculated one from the Materials Project"}, "values": {"host_band_gap_eV": 7.54, "stable_charges": null, "transition_levels": [{"charges": "+3/+2", "above_valence_band_eV": 2.46, "below_conduction_band_eV": 5.07}, {"charges": "+2/0", "above_valence_band_eV": null, "below_conduction_band_eV": null}, {"charges": "0/-1", "above_valence_band_eV": 3.49, "below_conduction_band_eV": 4.04}]}, "ground_state": {"method": "r²SCAN", "program": "our DFT code", "energy_above_hull_meV_per_atom": 0, "magnetic_order": "none"}, "notes_on_the_results": {"notes": ["VASP then ran DD-RSH-CAM on five of the defect's structures and on the perfect cell, with the atoms held. Those are the states that were stable in r²SCAN or might become so, and the hybrid hasn't tested any other charge. The valence-band top is the perfect cell's highest level, moved by r²SCAN's step from its k-point to the true top, and the gap of 7.5 eV is DD-RSH-CAM's by our DFT code. DD-RSH-CAM's share of exact exchange falls from 100% at short range to 29% at long range, which is the inverse of the crystal's electronic permittivity, and is half way between at 0.3 Å.", "The study in r²SCAN has these doubts. The closed shell at a charge of +1 came out unstable beside a stable open one, from whose structure it wasn't started. So a lower form or spin of it may have been missed, and its energy and levels aren't settled. The hybrid ran only on its structures, so a level beside a charge of +1 isn't settled here either.", "As the Fermi level rises through the gap, the defect's charge seems to go from +3 to +2, then 0, then −1. (+3/+2) lies 2.46 eV above the valence-band top and 5.07 eV below the conduction-band bottom. (+2/0) isn't settled, and came out 3.15 eV above the valence-band top and 4.39 eV below the conduction-band bottom. It takes more than one electron at once (negative U), and there the charge +1 lies 0.34 eV higher. (0/−1) lies 3.49 eV above the valence-band top and 4.04 eV below the conduction-band bottom.", "Counting from the valence-band top, the study from r²SCAN's energies, in HSE06's gap of 5.9 eV, has (+3/+2) at 1.17 eV; (+2/0) at 1.89 eV; (0/−1) at 2.14 eV. That puts (+3/+2) 4.68 eV, (+2/0) 3.96 eV and (0/−1) 3.71 eV below HSE06's conduction-band bottom. Not all of that study's levels are settled.", "At a charge of −1, it has 4 La at 2.36 Å, 3 O at 2.99 Å and 3 F at 2.98 Å, where O had 4 La at 2.42 Å, 3 F at 2.91 Å and 3 O at 2.93 Å. At a charge of 0, with one unpaired electron and 82% of the atoms' spin on one N, it has 4 La at 2.40 to 2.48 Å, 3 O at 2.87 to 2.96 Å and 3 F at 2.89 to 2.95 Å, where O had 4 La at 2.42 Å, 3 F at 2.91 Å and 3 O at 2.93 Å. At a charge of +2, with one unpaired electron and 91% of the atoms' spin on one N and one O, it has 3 O at 1.40 to 3.01 Å, 2 La at 2.47 Å and 2 F at 2.96 Å, where O had 4 La at 2.42 Å, 3 F at 2.91 Å and 3 O at 2.93 Å (of which 2 La are now 2.78 to 2.85 Å away and 1 F is now 3.23 Å away), and lies 0.6 Å off the site, and one O atom has moved 1.0 Å towards the defect's site. At a charge of +3, with two unpaired electrons and 93% of the atoms' spin on one N and one O, it has 3 O at 1.28 to 2.94 Å and 3 F at 2.84 to 3.04 Å, where O had 4 La at 2.42 Å, 3 F at 2.91 Å and 3 O at 2.93 Å (of which 4 La are now 2.68 to 2.78 Å away), and lies 0.3 Å off the site, and one O atom has moved 1.3 Å towards the defect's site.", "At a charge of +3, DD-RSH-CAM leaves a force of 2.1 eV/Å, net of any in the perfect cell, on an atom, so that state might gain up to some tenths of an eV by relaxing.", "Much of the conduction-band bottom lies on La, whose 4f levels r²SCAN misplaces, so the defect's levels are less sure than usual.", "No charge more positive than +3 was calculated, though it may reach one, so a level may be missing. Each charge's spin was chosen at a k-point that splits degenerate levels, and in PBEsol unless another came close there, so a higher one may be the true one. Only the nearest neighbours are listed, so longer bonds may be left out."]}, "run_times": {"this_property": ["Our DFT code, r²SCAN DFPT permittivity and Born charges with their ground state (6 atoms, 108 k-points, further k-points of its own for the field's response): 14 s on 4 vCPUs (AMD EPYC).", "Our DFT code, RPA@r²SCAN dielectric matrix at one q-point with its ground state (6 atoms, 4 k-points, 859 empty bands, 150 eV screening cutoff): 8 s on 4 vCPUs (AMD EPYC).", "Our DFT code, DD-RSH-CAM single point (6 atoms, 64 k-points): 13 s on 16 vCPUs (AMD EPYC).", "Our DFT code, DD-RSH-CAM's screened stand-in single point with band energies (6 atoms, 64 k-points, bands at 1 k-point): 21 s on 16 vCPUs (AMD EPYC).", "Our DFT code, r²SCAN single point (6 atoms, 108 k-points): 5 s on 4 vCPUs (AMD EPYC).", "Our DFT code, HSE06 single point with band energies (6 atoms, 64 k-points, bands at 1 k-point): 16 s on 16 vCPUs (AMD EPYC).", "Our DFT code, r²SCAN single point with band energies (6 atoms, 196 k-points, bands at 4 k-points): 5 s on 4 vCPUs (AMD EPYC).", "Our DFT code, r²SCAN DFPT Γ-point phonons, permittivity and Born charges with their ground state (6 atoms, 108 k-points, further k-points of its own for the field's response): 23 s on 4 vCPUs (AMD EPYC).", "pydefect, finite-size charge corrections, 26 runs: 2 to 3 s each on 4 vCPUs, summing to 55 s.", "Its runs, timed or not, include those on the perfect crystal, and the semilocal search for the defect's structures."]}}